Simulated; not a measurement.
{"formula": "Co2O(AsO4)", "space_group": "Pnnm", "property": "effective masses", "method": {"name": "r²SCAN+U without spin–orbit coupling or phonons, as the bare bands' conductivity masses, averaged over each edge's carriers at 300 K", "program": "The DFT code and BoltzTraP2 26.3.1", "known_error": "We have no test on magnets, whose masses depend strongly on the functional and the U."}, "notes": ["A carrier's mass is the harmonic mean over directions.", "The distance to the next band is the least at one k-point, among the states within 0.1 eV of the edge.", "The moments are held in their order, which a real crystal may have lost at 300 K. Another order, even of nearly the same energy, can halve or double a heavy mass.", "These masses can depend strongly on the U, and with the same U two codes differed by a quarter in one of our tests. Real carriers in such a crystal may hop as small polarons, which are left out.", "Coordinates of k are in the reciprocal axes of the conventional cell.", "The remaining notes are on the crystal's structure and ground state.", "In our tests on oxides, the gap in r²SCAN with a U missed measured ones by 0.5 eV on average, and was about as often too wide as too narrow.", "r²SCAN+U can choose the wrong magnetic order, or give one to a crystal that really has none."], "caution": "Some of these results are doubtful; see the notes after them.", "structure": {"cell": {"a": 8.436, "b": 8.375, "c": 5.833}, "sites": [["Co", "4e", 0, 0, 0.2455], ["Co", "4g", 0.1205, 0.3474, 0], ["As", "4g", 0.245, 0.7414, 0], ["O", "4g", 0.0692, 0.1258, 0], ["O", "4g", 0.1065, 0.5965, 0], ["O", "4g", 0.4224, 0.6376, 0], ["O", "8h", 0.2312, 0.8574, 0.2356]], "relaxed_in": "r²SCAN+U (U = 2.3 eV on Co)", "starting_structure": "a calculated one from the Materials Project"}, "values": {"electron_mass_mₑ": 1.7, "electron_masses_by_direction_mₑ": {"along c": 0.61, "along a": 16, "along b": 18}, "electron_density_of_states_mass_mₑ": 3.4, "effective_density_of_conduction_states_at_300_K_per_cm3": 1.6e+20, "conduction_bottom_at": "zone-boundary point k = (0.5, 0, 0.5)", "distance_to_the_next_conduction_band_of_its_spin_eV": 0.31, "hole_mass_mₑ": 1.2, "hole_masses_by_direction_mₑ": {"along b": 0.42, "along c": 6.4, "along a": 44}, "hole_density_of_states_mass_mₑ": 3.1, "effective_density_of_valence_states_at_300_K_per_cm3": 1.4e+20, "valence_top_at": "zone-boundary point k = (0, 0, 0.5)", "distance_to_the_next_valence_band_of_its_spin_eV": 0.22}, "ground_state": {"method": "r²SCAN+U", "program": "dft", "energy_above_hull_meV_per_atom": 68, "magnetic_order": "antiferromagnetic"}, "notes_on_the_results": {"notes": ["HSE06 puts the conduction bottom at zone-boundary point k = (0, 0.5, 0.5), so the electrons' masses may differ from these.", "HSE06 puts the valence top at zone-boundary point k = (0.5, 0, 0.5), so the holes' masses may differ from these.", "The gap of these bands, 0.16 eV, is well under HSE06's, 1.54, but HSE06 can overstate the gaps of such compounds, so either may be the nearer.", "The real crystal may be a metal, without these band edges."]}, "run_times": {"this_property": ["r²SCAN+U single point with band energies, 6 runs (32 atoms, 120 k-points, spin-polarised): from 61 s (bands at 46 k-points) to 2.6 min (bands at 320 k-points) on 16 vCPUs (AMD EPYC), summing to 12 min.", "BoltzTraP2, band interpolation and Boltzmann transport (32 atoms, 10 bands, 818 irreducible k-points): 23 s on 4 vCPUs (AMD EPYC).", "Together these used 3.1 vCPU-hours."]}}